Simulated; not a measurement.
{"formula": "PtInGe", "space_group": "C2/m", "property": "relaxed structure and formation energy", "method": {"name": "r²SCAN", "program": "our DFT code", "known_error": "On alloys and other crystals with few anions or none in our tests, it missed measured formation enthalpies by 0.05 eV per atom and volumes by 1.5% on average. Its competing phases and elements may have used any of our builds. Put on one zero, their energies agreed within 0.13 meV per atom in nine of ten, but about one magnetic run in fifty ended in another state."}, "notes": ["A learned potential took the relaxation's first steps, and DFT finished it. No distortion of lower symmetry was looked for, except any that an order of spins or orbitals brings, so the crystal may be unstable against one.", "The values with spin–orbit coupling rest on a further run, with no atom moved. All the others leave it out. In our tests on six compounds, our DFT code and VASP differed by 0.01 eV per atom on average in the coupling's effect on the formation energy.", "The hull is built from a list of measured and predicted phases of these elements, in the same method. Most of those were relaxed by a learned potential and then loosely by DFT, which in a few left the potential's cell as it was.", "In our tests the cohesive energies of 22 transition metals missed by 0.4 eV per atom on average, and a compound carries its elements' errors in proportion.", "The states at the Fermi level are averaged over about 0.1 eV.", "The formation energy is relative to fcc Pt, tetragonal In and diamond Ge."], "values": {"formation_energy_eV_per_atom": -0.433, "energy_above_hull_meV_per_atom": 41, "cohesive_energy_eV_per_atom": 4.42, "band_gap_eV": 0.0, "states_at_fermi_level_per_eV_per_atom": 0.32, "unenhanced_sommerfeld_coefficient_mJ_per_K2_per_mol_of_atoms": 0.76, "density_g_per_cm3": 11.16, "volume_Å3_per_atom": 18.98, "magnetic_order": "none", "formation_energy_with_spin_orbit_eV_per_atom": -0.417, "band_gap_with_spin_orbit_eV": 0.0, "states_at_fermi_level_with_spin_orbit_per_eV_per_atom": 0.34, "dimensions_of_bonding": 3, "is_polar": false, "nearest_neighbours_Å": {"Pt–Ge": 2.51, "Pt–In": 2.75}, "neighbours": {"Pt": "3 Ge (2 at 2.51 and 1 at 2.56 Å), 5 In (1 at 2.75, 2 at 2.84 and 2 at 2.97 Å) and 1 Pt at 3.13 Å", "In": "5 Pt (1 at 2.75, 2 at 2.84 and 2 at 2.97 Å), 3 In (1 at 3.04 and 2 at 3.13 Å) and 5 Ge (2 at 3.41, 1 at 3.43 and 2 at 3.48 Å)", "Ge": "3 Pt (2 at 2.51 and 1 at 2.56 Å), 3 Ge (1 at 2.54 and 2 at 2.97 Å) and 5 In (2 at 3.41, 1 at 3.43 and 2 at 3.48 Å)"}, "lowest_mixture_of_other_formulas": [{"formula": "PtIn2", "space_group": "Fm-3m", "share_of_atoms": 0.5, "formation_energy_eV_per_atom": -0.608, "structure_is_from": "the Materials Project"}, {"formula": "Pt2Ge3", "space_group": "Pnma", "share_of_atoms": 0.417, "formation_energy_eV_per_atom": -0.408, "structure_is_from": "the Materials Project"}, {"formula": "Ge", "share_of_atoms": 0.083}], "energy_above_that_mixture_meV_per_atom": 41}, "structure": {"cell": {"a": 9.277, "b": 3.831, "c": 7.617, "beta": 122.73}, "sites": [["Pt", "4i", 0.1686, 0, 0.2223], ["In", "4i", 0.4081, 0, 0.1154], ["Ge", "4i", 0.1542, 0, 0.549]], "relaxed_in": "r²SCAN", "before_relaxation": {"source": "a calculated one from the Alexandria database", "space_group": "C2/m", "cell": {"a": 9.463, "b": 3.799, "c": 7.751, "beta": 123.02}, "sites": [["Pt", "4i", 0.1686, 0, 0.2216], ["In", "4i", 0.4085, 0, 0.1188], ["Ge", "4i", 0.1511, 0, 0.5446]]}}, "notes_on_the_results": {"notes": ["Another structure of this formula, one from Alexandria in space group P4/nmm, lies 16 meV per atom below the crystal. That structure has a formation energy of −0.449 eV per atom and 20.0 Å³ per atom, and is listed with 6 atoms in its primitive cell. On its own mesh of k-points, that structure's gap is zero in r²SCAN.", "No lower state came from starting with parallel spins."]}, "run_times": {"relaxation_and_ground_state": ["The learned potential PET-MAD, first guess at the structure, which DFT may not use (6 atoms): 11 s on 4 vCPUs (Intel Xeon).", "Our DFT code, r²SCAN single point, 5 runs (6 atoms): from 12 s (324 k-points, light settings) to 50 s (800 k-points) on 4 vCPUs (Intel Xeon), summing to 2.2 min.", "Our DFT code, r²SCAN relaxation (6 atoms, 375 k-points, 6 steps): 13 s on 16 vCPUs (Intel Xeon).", "Our DFT code, r²SCAN single point with band energies (6 atoms, 400 k-points, bands at 546 k-points): 21 s on 16 vCPUs (Intel Xeon).", "Our DFT code, r²SCAN single point with density of states (6 atoms, 192 k-points, 1,536-point k-mesh for the density of states): 8 s on 16 vCPUs (Intel Xeon).", "Our DFT code, r²SCAN+SOC single point with density of states (6 atoms, 192 k-points, 1,536-point k-mesh for the density of states): 39 s on 16 vCPUs (Intel Xeon).", "Together these used 31 vCPU-minutes."]}}